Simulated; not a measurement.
{"formula": "SrCaB5O9Cl·H2O", "space_group": "P1", "property": "relaxed structure and formation energy", "method": {"name": "r²SCAN", "program": "dft", "known_error": "On oxides and halides in our tests, it missed measured formation enthalpies by 0.07 eV per atom and volumes by 1% on average. Its competing phases and elements may have used one too. Put on one zero, their energies agreed within 0.13 meV per atom in nine of ten, but about one magnetic run in fifty ended in another state."}, "notes": ["The hull is built from a list of measured and predicted phases of these elements, in the same method. Most of those were relaxed by a learned potential and then loosely by DFT, which in a few left the potential's cell as it was.", "A label such as H1 counts that element's sites, in the structure's order.", "The gap in r²SCAN is typically 20 to 30% too narrow, by our tests."], "caution": "Some of these results are doubtful; see the notes after them.", "values": {"formation_energy_eV_per_atom": -2.592, "energy_above_hull_meV_per_atom": 0, "cohesive_energy_eV_per_atom": 6.05, "band_gap_eV": 6.08, "gap_is_direct": false, "least_direct_gap_eV": 6.23, "density_g_per_cm3": 3.02, "volume_Å3_per_atom": 10.42, "magnetic_order": "none", "dimensions_of_bonding": 3, "is_polar": true, "nearest_neighbours_Å": {"H–O": 0.98, "B–O": 1.35, "H–Cl": 2.25, "Ca–O": 2.39, "Sr–O": 2.52}, "neighbours": {"Sr": "7 O (6 at 2.52 to 2.70 and 1 at 3.04 Å) and 2 Cl at 3.26 and 3.39 Å [2 more O at 3.46 to 3.53 Å]", "Ca": "7 O at 2.39 to 2.72 Å and 1 Cl at 2.71 Å [distorted CaO₇Cl hexagonal bipyramid; 1 more O at 3.30 Å]", "H1": "1 O at 0.98 Å, facing 1 Cl at 2.25 Å (O–H···Cl 160°)", "H2": "1 O at 0.98 Å, facing 1 O at 1.85 Å (O–H···O 164°)", "B1, B3 and B5": "4 O at 1.44 to 1.54 Å", "B2 and B4": "3 O at 1.35 to 1.38 Å", "O1": "2 H at 0.98 Å (104° apart), 1 Ca at 2.45 Å and 1 Sr at 2.70 Å", "O2 and O9": "2 B at 1.44 to 1.48 Å (116° apart), 1 Ca at 2.54 to 2.72 Å and 1 Sr at 2.62 to 2.63 Å", "O3, O6 and O7": "2 B at 1.35 to 1.49 Å (116 to 130° apart) and 1 Ca at 2.39 to 2.59 Å", "O4": "2 B at 1.44 and 1.47 Å (120° apart), 1 Ca at 2.48 Å and 1 Sr at 3.04 Å", "O5": "2 B at 1.38 and 1.54 Å (116° apart) and 1 Sr at 2.56 Å", "O8 and O10": "2 B at 1.36 to 1.47 Å (123 to 137° apart) and 1 Sr at 2.52 to 2.66 Å", "Cl": "1 H at 2.25 Å (bonded to another atom), 1 Ca at 2.71 Å and 2 Sr at 3.26 and 3.39 Å"}, "shortest_distances_of_other_pairs_Å": {"Ca–B": 2.99, "Sr–B": 3.02}, "lowest_mixture_of_other_formulas": [{"formula": "Sr2B5O9Cl", "space_group": "Pnn2", "share_of_atoms": 0.376, "formation_energy_eV_per_atom": -2.874, "structure_is_from": "the Materials Project"}, {"formula": "Ca2B5O9Cl·H2O", "space_group": "Cc", "share_of_atoms": 0.365, "formation_energy_eV_per_atom": -2.576, "structure_is_from": "the Materials Project"}, {"formula": "CaB3O4(OH)3", "space_group": "P2_1/c", "share_of_atoms": 0.189, "formation_energy_eV_per_atom": -2.289, "structure_is_from": "the Materials Project"}, {"formula": "SrCl2·2H2O", "space_group": "C2/c", "share_of_atoms": 0.043, "formation_energy_eV_per_atom": -1.671, "structure_is_from": "the Materials Project"}, {"formula": "SrB8O11(OH)4", "space_group": "P2_1", "share_of_atoms": 0.027, "formation_energy_eV_per_atom": -2.376, "structure_is_by_analogy": true}], "energy_above_that_mixture_meV_per_atom": -2}, "measured": ["Measured: volume 10.34 Å³/atom (diffraction)."], "structure": {"cell": {"a": 6.384, "b": 6.464, "c": 6.621, "alpha": 75.85, "beta": 60.99, "gamma": 60.75}, "sites": [["Sr", "1a", 0.0281, -0.0275, -0.0132], ["Ca", "1a", 0.8871, 0.4576, 0.4484], ["H", "1a", -0.1093, 0.5753, 0.9981], ["H", "1a", 0.1861, 0.4042, 0.9389], ["B", "1a", 0.3522, 0.9789, 0.3301], ["B", "1a", 0.3779, 0.5693, 0.439], ["B", "1a", 0.4911, 0.1296, 0.5397], ["B", "1a", 0.5918, 0.0258, 0.8785], ["B", "1a", 0.9554, 0.8992, 0.4814], ["O", "1a", 0.0365, 0.5427, 0.0333], ["O", "1a", 0.1063, 0.0323, 0.3193], ["O", "1a", 0.1312, 0.6404, 0.4551], ["O", "1a", 0.2855, 0.1394, 0.497], ["O", "1a", 0.3972, 0.109, 0.8036], ["O", "1a", 0.4733, 0.7298, 0.4053], ["O", "1a", 0.5402, 0.3427, 0.4697], ["O", "1a", 0.5494, 0.0113, 0.1018], ["O", "1a", 0.7475, 0.9305, 0.4293], ["O", "1a", 0.8524, 0.9661, 0.7203], ["Cl", "1a", 0.6253, 0.5113, 0.9138]], "relaxed_in": "r²SCAN", "before_relaxation": {"source": "a calculated one from the Materials Project", "space_group": "P1", "cell": {"a": 6.425, "b": 6.58, "c": 6.73, "alpha": 74.48, "beta": 61.57, "gamma": 60.88}, "sites": [["Sr", "1a", 0, 0, 0], ["Ca", "1a", 0.8891, 0.4551, 0.452], ["H", "1a", 0.0223, 0.5223, 0.9543], ["H", "1a", 0.2812, 0.457, 0.9796], ["B", "1a", 0.3537, 0.9783, 0.3269], ["B", "1a", 0.3749, 0.571, 0.4462], ["B", "1a", 0.4918, 0.1259, 0.5392], ["B", "1a", 0.5918, 0.0133, 0.8754], ["B", "1a", 0.9534, 0.9, 0.4863], ["O", "1a", 0.0905, 0.5501, 0.0431], ["O", "1a", 0.103, 0.0339, 0.3241], ["O", "1a", 0.1268, 0.6436, 0.464], ["O", "1a", 0.2947, 0.1394, 0.4819], ["O", "1a", 0.4022, 0.0862, 0.7965], ["O", "1a", 0.4753, 0.7289, 0.4053], ["O", "1a", 0.5333, 0.3449, 0.4805], ["O", "1a", 0.5448, 0.0102, 0.097], ["O", "1a", 0.7474, 0.937, 0.428], ["O", "1a", 0.851, 0.9593, 0.724], ["Cl", "1a", 0.6673, 0.4879, 0.911]]}}, "notes_on_the_results": {"notes": ["DFT reaches this structure both by itself and after a learned potential has taken the relaxation's first steps. No distortion of lower symmetry was looked for, except any that an order of spins or orbitals brings, so the crystal may be unstable against one.", "The crystal's relaxation moved far from the starting structure.", "Through its 7 O and 2 Cl, Sr shares edges with 2 Ca and 3 B, and corners with 2 Sr, 2 Ca and 6 B. Through its 7 O and 1 Cl, Ca shares edges with 2 Sr and 3 B, and corners with 2 Sr and 6 B. Through its 3 to 4 O, each B shares edges with 0 to 1 Sr and 0 to 1 Ca, and corners with 0 to 3 Sr, 0 to 3 Ca and 3 to 4 B (B–O–B 116 to 137°).", "The formation energy is relative to fcc Sr (ferromagnetic in r²SCAN, unlike the real metal; the moments lower that metal by about 8 meV per Sr atom), fcc Ca, H₂ molecules, α-rhombohedral B, O₂ molecules and Cl₂ molecules.", "No moments survive from a start with parallel spins.", "The band gap is indirect, from the zone-boundary point k = (0.5, 0.5, 0.5) to Γ. The least direct gap lies at Γ. Here k is in the reciprocal axes of the conventional cell."]}, "run_times": {"relaxation_and_ground_state": ["The learned potential PET-MAD, first guess at the structure, which DFT may not use (20 atoms): 21 s on 4 vCPUs (AMD EPYC).", "r²SCAN single point, 3 runs (20 atoms): from 13 s to 15 s (both of those: 4×4×4 k-mesh, spin-polarised) on 16 vCPUs (AMD EPYC), summing to 41 s.", "r²SCAN relaxation, 2 runs (20 atoms): 14 s (4×4×4 k-mesh, 6 steps) and 14 s (3×3×3 k-mesh, 9 steps) on 16 vCPUs (AMD EPYC).", "r²SCAN single point with band energies, 2 runs (20 atoms, 4×4×4 k-mesh): 10 s (bands at 29 k-points) and 17 s (bands at 228 k-points) on 16 vCPUs (AMD EPYC).", "Together these used 27 vCPU-minutes."]}}